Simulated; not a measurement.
{"formula": "AgCuCl4", "space_group": "C2/c", "property": "Bader charges", "method": {"name": "r²SCAN+U+rVV10 (U = 3 eV on Cu), with Bader's analysis of the density", "program": "our DFT code", "known_error": "In our tests on over 100 crystals, our DFT code's and VASP's mean charges of an element differed by 0.01 e in the median, and by about 0.3 e at most, in perchlorates, where our DFT code's match a calculation with all the electrons."}, "notes": ["Sites are numbered by element in the order of the structure's list, and are given only where an element's atoms differ by 0.05 e or more.", "A Bader charge is not an oxidation state: in a salt it's usually smaller, and in an alloy it also counts how the atoms share the space.", "Our own script averages the atoms' charges, and gives any maximum of the density on a bond between two like atoms of a non-metal or metalloid to those atoms.", "The remaining notes are on the crystal's structure and ground state.", "r²SCAN+U+rVV10 can choose the wrong magnetic order, or give one to a crystal that really has none.", "Where Cu is beyond divalent, the gap and the moments can be false: r²SCAN with a U gave both to LaCuO₃, whose films are paramagnetic metals (Wang et al., arXiv:2504.07369, 2025)."], "caution": "The crystal's structure or ground state is in some doubt; see the notes after the results.", "values": {"mean_charges_e": {"Ag": 0.82, "Cu": 1.01, "Cl": -0.46}, "charges_of_unlike_sites_e": {"Cl1": -0.49, "Cl2": -0.42}, "mean_basin_volumes_Å3": {"Ag": 17.2, "Cu": 11.2, "Cl": 27.4}}, "structure": {"cell": {"a": 6.873, "b": 13.485, "c": 6.924, "beta": 120.45}, "sites": [["Ag", "4e", 0, 0.1762, 0.25], ["Cu", "4e", 0, 0.6788, 0.25], ["Cl", "8f", 0.2384, 0.1995, 0.7564], ["Cl", "8f", 0.2316, 0.4404, 0.7517]], "relaxed_in": "r²SCAN+U+rVV10 (U = 3 eV on Cu)", "starting_structure": "a calculated one from the Alexandria database"}, "ground_state": {"method": "r²SCAN+U+rVV10", "program": "our DFT code", "energy_above_hull_meV_per_atom": 8, "magnetic_order": "antiferromagnetic"}, "notes_on_the_results": {"notes": ["The remaining notes are on the crystal's structure and ground state.", "In its magnetic order, a distortion strains the crystal by up to 0.3% and shifts atoms by up to 0.01 Å, which is averaged out in the structure that is given.", "The crystal has moments on Ag, which has no U, and in our tests on such compounds the gap in r²SCAN+U+rVV10 was typically a third of HSE06's."]}, "run_times": {"this_property": ["Our DFT code, r²SCAN+U+rVV10 single point with Bader charges (24 atoms, 80 k-points, spin-polarised): 2.4 min on 16 vCPUs (Intel Xeon)."]}}